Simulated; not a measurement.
{"formula": "LiNbO2", "space_group": "P6_3/mmc", "property": "phonon spectrum", "method": {"name": "harmonic phonons by finite displacements in r²SCAN", "program": "The DFT code for the forces and phonopy 4.13 for the interpolation, with our own scripts for the force constants and sums", "known_error": "In our tests of r²SCAN on insulators without moments, the highest optical frequency at Γ, without any longitudinal shift, was typically 1.3% from the measured one (91 crystals) and the entropy at 298 K 1.2% (62), with nine in ten within about 6 and 4%, but one soft polar mode was 30% too low."}, "notes": ["The force constants are from frozen waves at 8 distinct wavevectors, on a superlattice that is at least 11 Å across.", "The LO–TO splitting is from Born charges and ε∞ found by perturbation theory with r²SCAN.", "The optical frequencies at Γ are without the shift of the longitudinal modes.", "The sums over the modes are given whether or not the crystal survives to each temperature, and leave out anharmonicity and thermal expansion.", "An instability between the calculated wavevectors could be missed, as could a weak one to a uniform strain.", "The Debye temperature is that of a Debye spectrum with the same mean frequency, and can lie far from the usual one, which rests on the sound waves.", "The dispersion's lines are in the reciprocal axes of the conventional cell, and run from Γ up to the wave that doubles the primitive cell. A point with * is interpolated, which is least sure for the lowest branches, and can make a real mode imaginary. At ζ = 0 the longitudinal modes have their shift for that direction.", "The remaining notes are on the crystal's structure and ground state.", "The gap in r²SCAN is typically 20 to 30% too narrow, by our tests."], "values": {"has_imaginary_modes": false, "highest_frequency_cm-1": 733, "optical_frequencies_at_gamma_cm-1": [71, 71, 145, 218, 218, 227, 227, 413, 413, 413, 418, 418, 444, 444, 448, 448, 500, 630, 643, 689, 715], "highest_longitudinal_frequency_at_gamma_cm-1": 733, "frequencies_at_zone_boundary_cm-1": {"A": [49, 49, 49, 49, 100, 100, 223, 223, 223, 223, 415, 415, 415, 415, 446, 446, 446, 446, 525, 525, 666, 666, 727, 727], "M": [240, 250, 252, 263, 263, 268, 331, 367, 368, 372, 382, 414, 425, 435, 436, 445, 447, 491, 496, 503, 534, 542, 553, 576], "L": [251, 251, 251, 251, 265, 265, 343, 343, 372, 372, 400, 400, 428, 428, 442, 442, 468, 468, 500, 500, 538, 538, 567, 567]}, "dispersion_cm-1": {"(ζ, 0, 0)": {"ζ = 0": [0, 0, 0, 71, 71, 145, 218, 218, 227, 249, 413, 413, 413, 418, 418, 444, 448, 448, 500, 525, 630, 643, 689, 715], "ζ = 1/8*": [60, 88, 113, 140, 145, 157, 225, 233, 257, 273, 400, 412, 414, 421, 435, 438, 445, 450, 509, 515, 584, 610, 635, 685], "ζ = 1/4": [139, 166, 166, 179, 241, 248, 257, 265, 320, 326, 390, 392, 419, 427, 445, 452, 459, 460, 484, 496, 535, 565, 622, 640], "ζ = 3/8*": [209, 225, 226, 231, 257, 262, 317, 339, 367, 370, 380, 394, 424, 433, 440, 449, 462, 482, 483, 500, 528, 536, 582, 600], "ζ = 1/2": [240, 250, 252, 263, 263, 268, 331, 367, 368, 372, 382, 414, 425, 435, 436, 445, 447, 491, 496, 503, 534, 542, 553, 576]}, "(ζ, ζ, 0)": {"ζ = 0": [0, 0, 0, 71, 71, 145, 218, 218, 227, 249, 413, 413, 413, 418, 418, 444, 448, 448, 500, 525, 630, 643, 689, 715], "ζ = 1/6*": [165, 178, 196, 203, 257, 259, 288, 289, 330, 334, 387, 389, 422, 431, 451, 457, 465, 468, 477, 485, 530, 547, 613, 621], "ζ = 1/4": [234, 235, 275, 279, 298, 310, 335, 341, 359, 369, 371, 382, 434, 451, 455, 458, 475, 475, 480, 481, 501, 525, 545, 574], "ζ = 1/3*": [256, 256, 315, 320, 320, 342, 351, 351, 352, 361, 361, 377, 460, 461, 461, 461, 463, 463, 478, 479, 496, 496, 536, 536], "ζ = 1/2": [240, 250, 252, 263, 263, 268, 331, 367, 368, 372, 382, 414, 425, 435, 436, 445, 447, 491, 496, 503, 534, 542, 553, 576]}, "(0, 0, ζ)": {"ζ = 0": [0, 0, 0, 71, 71, 145, 218, 218, 227, 227, 413, 413, 418, 418, 444, 444, 448, 448, 500, 553, 643, 689, 715, 733], "ζ = 1/8*": [13, 13, 27, 70, 70, 142, 218, 218, 226, 226, 413, 413, 418, 418, 444, 444, 448, 448, 502, 551, 645, 687, 717, 733], "ζ = 1/4*": [26, 26, 53, 65, 65, 133, 219, 219, 226, 226, 414, 414, 417, 417, 445, 445, 448, 448, 507, 544, 650, 681, 720, 731], "ζ = 3/8*": [38, 38, 58, 58, 78, 119, 221, 221, 224, 224, 414, 414, 416, 416, 446, 446, 447, 447, 515, 535, 658, 674, 723, 729], "ζ = 1/2": [49, 49, 49, 49, 100, 100, 223, 223, 223, 223, 415, 415, 415, 415, 446, 446, 446, 446, 525, 525, 666, 666, 727, 727]}}, "density_of_states": {"bin_width_cm-1": 40, "percent_of_modes": [0, 0, 1, 2, 3, 6, 11, 6, 7, 12, 9, 18, 9, 7, 4, 3, 1, 0, 0]}, "mean_frequency_cm-1": 390, "mean_frequency_by_element_cm-1": {"Li": 336, "Nb": 291, "O": 467}, "debye_temperature_of_the_mean_frequency_K": 749, "widest_gap_cm-1": 0, "zero_point_energy_meV_per_atom": 72.6, "vibrational_free_energy_meV_per_atom": {"50 K": 73, "100 K": 72, "200 K": 67, "298 K": 56, "600 K": -15, "1000 K": -163}, "vibrational_entropy_J_per_K_mol_atoms": {"50 K": 0.3, "100 K": 1.8, "200 K": 8.0, "298 K": 14.5, "600 K": 29.3, "1000 K": 41.4}, "isochoric_heat_capacity_J_per_K_mol_atoms": {"50 K": 0.8, "100 K": 4.6, "200 K": 13.6, "298 K": 18.5, "600 K": 23.1, "1000 K": 24.2}, "isochoric_specific_heat_at_298_K_J_per_g_K": 0.561, "mean_on_site_force_constant_N_per_m": {"Li": 48, "Nb": 548, "O": 214}, "rms_displacement_along_one_axis_at_298_K_Å": {"Li": 0.113, "Nb": 0.046, "O": 0.063}, "rms_displacement_along_one_axis_at_0_K_Å": {"Li": 0.087, "Nb": 0.028, "O": 0.05}, "rms_displacement_by_axis_at_298_K_Å": {"Li": {"c": 0.1, "perpendicular to c": 0.119}, "Nb": {"c": 0.051, "perpendicular to c": 0.043}, "O": {"c": 0.063, "perpendicular to c": 0.064}}}, "structure": {"cell": {"a": 2.903, "c": 10.436}, "sites": [["Li", "2a", 0, 0, 0], ["Nb", "2c", "1/3", "2/3", 0.25], ["O", "4f", "1/3", "2/3", 0.6232]], "relaxed_in": "r²SCAN", "starting_structure": "a measured one from the Crystallography Open Database"}, "ground_state": {"method": "r²SCAN", "program": "dft", "energy_above_hull_meV_per_atom": 0, "magnetic_order": "none"}, "notes_on_the_results": {"notes": ["The zone's boundary is listed only where a wave doubles the cell. The softest mode there has 73% of its kinetic energy on Nb and 24% on O, and moves the atoms mostly perpendicular to c.", "The spectrum has no gap wider than 6 cm⁻¹."]}, "run_times": {"this_property": ["r²SCAN single point (8 atoms, 576 k-points): 5 s on 4 vCPUs (AMD EPYC).", "r²SCAN single point, 32 runs: from 5 s (8 atoms, 576 k-points) to 56 s (32 atoms, 144 k-points) on 16 vCPUs, summing to 9.0 min.", "r²SCAN DFPT permittivity and Born charges with their ground state (8 atoms, 243 k-points, 400-point k-mesh for the field's response in a reduced basis): 2.2 min on 4 vCPUs (Intel Xeon).", "phonopy, phonon spectrum and thermal properties from given force constants (8 atoms): 2 s on 4 vCPUs (Intel Xeon).", "phonopy, phonon density of states from given force constants (8 atoms): 2 s on 4 vCPUs (Intel Xeon).", "phonopy, phonon dispersion from given force constants (8 atoms): 1 s on 4 vCPUs (Intel Xeon).", "Together these used 2.6 vCPU-hours."]}}